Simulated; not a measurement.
{"formula": "Ce3Au3Sb4", "space_group": "I-43d", "property": "a calculation that gave no result", "of": {"calculation": "small strains"}, "method": {"name": "small strains, for the crystal as relaxed in r²SCAN+rVV10", "program": "The DFT code for the ground state"}, "notes": ["The remaining notes are on the crystal's structure and ground state.", "r²SCAN leaves the 4f electron of trivalent Ce at the Fermi level, which can make an insulator a metal. A partly filled 4f shell has several states in r²SCAN, and a calculation can end in one that is up to 0.1 eV per atom above the lowest.", "In our tests on intermetallic compounds and pnictides of trivalent Ce, HSE06 narrowed the gap in over a third, and widened it in most others. So the gap in r²SCAN+rVV10 can be too wide as well as too narrow.", "r²SCAN+rVV10 can choose the wrong magnetic order, or give one to a crystal that really has none."], "caution": "The crystal's structure or ground state is in some doubt; see the notes after the results.", "structure": {"cell": {"a": 10.081}, "sites": [["Ce", "12a", 0.375, 0, 0.25], ["Au", "12b", 0.875, 0, 0.25], ["Sb", "16c", 0.0854, 0.0854, 0.0854]], "relaxed_in": "r²SCAN+rVV10", "starting_structure": "a calculated one from the Open Quantum Materials Database"}, "ground_state": {"method": "r²SCAN+rVV10", "program": "dft", "energy_above_hull_meV_per_atom": 0, "magnetic_order": "ferrimagnetic", "kind_of_order_is_decided_in_this_method": false}, "notes_on_the_results": {"notes": ["A strained cell's electrons did not reach self-consistency.", "The remaining notes are on the crystal's structure and ground state.", "The magnetic order is undecided, since the states that were compared may fill their orbitals differently.", "The ground state's band edges weren't searched for again with spin–orbit coupling, so its gap with that may be too wide."]}, "run_times": {"this_calculation": ["r²SCAN+rVV10 relaxation in a fixed cell for the elastic constants, with its SCF unconverged, 7 runs (20 atoms, 6×6×6 k-mesh, spin-polarised): 18 to 53 min each on 16 vCPUs (AMD EPYC), summing to 4.2 h."]}}